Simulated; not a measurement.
{"formula": "C8H6ClI", "space_group": "P1", "property": "relaxed structure and formation energy", "method": {"name": "r²SCAN+rVV10", "program": "dft", "known_error": "On molecular and organic crystals with hydrogen in our tests, none with a Hubbard U, it put 14 formation energies 0.1 eV per atom below their measured enthalpies, and made volumes 5% too small, on average. Its competing phases and elements may have used any of our builds. Put on one zero, their energies agreed within 0.13 meV per atom in nine of ten, but about one magnetic run in fifty ended in another state."}, "notes": ["The values with spin–orbit coupling rest on a further run, with no atom moved. All the others leave it out.", "The hull is built from a list of measured and predicted phases of these elements, in the same method. Most of those were relaxed by a learned potential and then loosely by DFT, which in a few left the potential's cell as it was.", "The formation energy leaves out zero-point energy, which matters with so much hydrogen.", "The cohesive energy is relative to free atoms, and not to free molecules.", "An organic compound can lie far above the hull and still keep, since its bonds change only over high barriers.", "The groups are judged by their atoms' distances, and leave out bonds to metals.", "A label such as C1 counts that element's sites, in the structure's order.", "Our list of phases has no other structure of this formula, so none was compared.", "In a crystal of molecules, the gap in r²SCAN+rVV10 was typically 35 to 45% narrower than by G₀W₀ in our tests."], "structure": {"cell": {"a": 7.179, "b": 7.216, "c": 15.743, "alpha": 91.79, "beta": 92.43, "gamma": 100.28}, "sites": [["C", "1a", 0, 0, 0], ["C", "1a", 0.0038, 0.3545, 0.1029], ["C", "1a", 0.0037, 0.9284, 0.6407], ["C", "1a", 0.0298, 0.9809, 0.4669], ["C", "1a", 0.1681, 0.9, 0.6011], ["C", "1a", 0.1776, 0.9261, 0.5135], ["C", "1a", 0.3307, 0.8497, 0.648], ["C", "1a", 0.3573, 0.8669, 0.7326], ["C", "1a", 0.3683, 0.3736, 0.5747], ["C", "1a", 0.3758, 0.9554, 0.2285], ["C", "1a", 0.3949, 0.9734, 0.1415], ["C", "1a", 0.3928, 0.4569, 0.4965], ["C", "1a", 0.4062, 0.794, 0.2684], ["C", "1a", 0.4467, 0.8274, 0.0941], ["C", "1a", 0.4569, 0.6484, 0.2202], ["C", "1a", 0.477, 0.6618, 0.1324], ["C", "1a", 0.4993, 0.4771, -0.0003], ["C", "1a", 0.523, 0.5012, 0.0841], ["C", "1a", 0.5255, 0.371, 0.6283], ["C", "1a", 0.5714, 0.5377, 0.4715], ["C", "1a", 0.7081, 0.4502, 0.605], ["C", "1a", 0.7276, 0.5335, 0.526], ["C", "1a", 0.8375, 0.3154, 0.2596], ["C", "1a", 0.842, 0.1578, 0.2074], ["C", "1a", 0.8548, 0.9822, 0.5949], ["C", "1a", 0.8786, 0.4441, 0.6579], ["C", "1a", 0.8803, 0.369, 0.7342], ["C", "1a", 0.8688, 1.0068, 0.508], ["C", "1a", 0.9184, 0.4915, 0.2325], ["C", "1a", 0.925, 0.174, 0.1283], ["C", "1a", 0.93, 0.0028, 0.0771], ["C", "1a", 1.0017, 0.5128, 0.1545], ["H", "1a", 0.0568, 0.1241, 0.9661], ["H", "1a", 0.066, 0.6512, 0.1349], ["H", "1a", 0.0699, 0.3732, 0.0424], ["H", "1a", 0.0402, 1.0049, 0.3996], ["H", "1a", 0.2609, 0.9181, 0.7748], ["H", "1a", 0.2281, 0.31, 0.5928], ["H", "1a", 0.3042, 0.9063, 0.4819], ["H", "1a", 0.3713, 0.1007, 0.1115], ["H", "1a", 0.3887, 0.7821, 0.3361], ["H", "1a", 0.4358, 0.8, 0.6097], ["H", "1a", 0.4662, 0.8446, 0.0268], ["H", "1a", 0.4456, 0.5743, 0.9581], ["H", "1a", 0.4784, 0.5206, 0.2507], ["H", "1a", 0.5042, 0.3047, 0.6889], ["H", "1a", 0.5751, 0.395, 0.1213], ["H", "1a", 0.5892, 0.6018, 0.4104], ["H", "1a", 0.7555, 0.309, 0.7669], ["H", "1a", 0.7279, 1.0029, 0.6258], ["H", "1a", 0.774, 0.3015, 0.3207], ["H", "1a", 0.7815, 0.0193, 0.2285], ["H", "1a", 0.8677, 0.5945, 0.5064], ["H", "1a", 0.8729, 0.8713, 0.1061], ["H", "1a", 1.0116, 0.503, 0.6304], ["H", "1a", 0.9893, 0.9046, 0.7079], ["I", "1a", 0.023, 0.7532, 0.9318], ["I", "1a", 0.1295, 0.3399, 0.8016], ["I", "1a", 0.5616, 0.2421, 0.9335], ["I", "1a", 0.5939, 0.8013, 0.7986], ["Cl", "1a", 0.1958, 0.4611, 0.4291], ["Cl", "1a", 0.318, 0.1404, 0.289], ["Cl", "1a", 0.678, 0.0634, 0.4492], ["Cl", "1a", 0.9175, 0.6895, 0.298]], "relaxed_in": "r²SCAN+rVV10", "before_relaxation": {"source": "a measured one from the Crystallography Open Database", "space_group": "P1", "cell": {"a": 7.352, "b": 7.365, "c": 16.241, "alpha": 91.31, "beta": 91.52, "gamma": 99.58}, "sites": [["C", "1a", 0, 0, 0], ["C", "1a", 0.0007, 0.3437, 0.1007], ["C", "1a", 0.0109, 0.9143, 0.6385], ["C", "1a", 0.0525, 0.9402, 0.4706], ["C", "1a", 0.1728, 0.8822, 0.6042], ["C", "1a", 0.1916, 0.8986, 0.5184], ["C", "1a", 0.3336, 0.8415, 0.653], ["C", "1a", 0.3518, 0.8551, 0.7325], ["C", "1a", 0.3769, 0.3595, 0.5778], ["C", "1a", 0.3865, 0.9306, 0.2257], ["C", "1a", 0.3978, 0.9538, 0.1422], ["C", "1a", 0.4076, 0.4329, 0.5], ["C", "1a", 0.4173, 0.7769, 0.2613], ["C", "1a", 0.4407, 0.8123, 0.094], ["C", "1a", 0.4557, 0.6368, 0.2138], ["C", "1a", 0.4745, 0.6523, 0.1282], ["C", "1a", 0.4947, 0.4758, 0], ["C", "1a", 0.5139, 0.4952, 0.081], ["C", "1a", 0.5248, 0.3563, 0.6303], ["C", "1a", 0.584, 0.5007, 0.4764], ["C", "1a", 0.7033, 0.4309, 0.6087], ["C", "1a", 0.7311, 0.496, 0.5284], ["C", "1a", 0.8579, 0.2917, 0.2549], ["C", "1a", 0.8621, 0.1489, 0.2041], ["C", "1a", 0.8673, 0.9599, 0.5901], ["C", "1a", 0.8684, 0.4229, 0.6598], ["C", "1a", 0.8706, 0.3484, 0.732], ["C", "1a", 0.8896, 0.975, 0.5077], ["C", "1a", 0.9233, 0.4652, 0.2299], ["C", "1a", 0.9274, 0.167, 0.1264], ["C", "1a", 0.9374, 0.0035, 0.0744], ["C", "1a", 0.9973, 0.491, 0.1522], ["H", "1a", 0.0405, 0.1122, 0.9758], ["H", "1a", 0.0446, 0.609, 0.1356], ["H", "1a", 0.051, 0.36, 0.0489], ["H", "1a", 0.0635, 0.9458, 0.4138], ["H", "1a", 0.2556, 0.89, 0.7618], ["H", "1a", 0.2579, 0.3135, 0.5937], ["H", "1a", 0.3011, 0.8806, 0.4946], ["H", "1a", 0.3768, 0.0629, 0.1189], ["H", "1a", 0.4122, 0.7665, 0.3182], ["H", "1a", 0.4289, 0.8031, 0.6243], ["H", "1a", 0.4469, 0.8252, 0.0373], ["H", "1a", 0.4548, 0.5699, 0.971], ["H", "1a", 0.4702, 0.527, 0.2382], ["H", "1a", 0.5057, 0.3034, 0.6814], ["H", "1a", 0.5555, 0.4015, 0.1096], ["H", "1a", 0.6027, 0.5501, 0.4245], ["H", "1a", 0.7582, 0.2974, 0.7536], ["H", "1a", 0.7582, 0.9798, 0.6138], ["H", "1a", 0.8107, 0.2736, 0.3072], ["H", "1a", 0.8185, 0.0312, 0.2223], ["H", "1a", 0.8502, 0.5358, 0.5109], ["H", "1a", 0.8945, 0.89, 0.0969], ["H", "1a", 0.9814, 0.4753, 0.6392], ["H", "1a", 0.9977, 0.9051, 0.6951], ["I", "1a", 0.0152, 0.7579, 0.9312], ["I", "1a", 0.1111, 0.3365, 0.8021], ["I", "1a", 0.5491, 0.2451, 0.9332], ["I", "1a", 0.5842, 0.8034, 0.7988], ["Cl", "1a", 0.2214, 0.4392, 0.4325], ["Cl", "1a", 0.3403, 0.113, 0.2894], ["Cl", "1a", 0.7074, 0.0232, 0.4456], ["Cl", "1a", 0.9207, 0.6511, 0.2968]]}}, "values": {"formation_energy_eV_per_atom": 0.03, "energy_above_hull_meV_per_atom": 210, "cohesive_energy_eV_per_atom": 4.87, "band_gap_eV": 2.89, "gap_is_direct": false, "least_direct_gap_eV": 2.9, "density_g_per_cm3": 2.19, "volume_Å3_per_atom": 12.52, "magnetic_order": "none", "formation_energy_with_spin_orbit_eV_per_atom": 0.031, "band_gap_with_spin_orbit_eV": 2.87, "least_direct_gap_with_spin_orbit_eV": 2.89, "covalent_groups_of_non_metals_per_formula_unit": {"C8H6ClI": 1}, "dimensions_of_bonding": 0, "is_polar": true, "nearest_neighbours_Å": {"C–H": 1.08, "C–C": 1.33, "C–Cl": 1.74, "C–I": 2.09}, "neighbours": {"C1, C8, C17 and C27": "1 H at 1.08 Å, 1 C at 1.33 to 1.34 Å and 1 I at 2.09 Å (C–C–I 123 to 124°)", "C2, C3, C4, C6, C7, C9, C11, C13, C14, C15, C18, C19, C20, C22, C23, C24, C25, C26, C31 and C32": "1 H at 1.08 to 1.09 Å and 2 C at 1.33 to 1.46 Å (C–C–C 119 to 125°)", "C5, C16, C21 and C30": "3 C at 1.40 to 1.46 Å", "C10, C12, C28 and C29": "2 C at 1.39 Å (121° apart) and 1 Cl at 1.74 Å", "H1, H2, H3, H4, H5, H6, H7, H8, H9, H10, H11, H12, H13, H14, H15, H16, H17, H18, H19, H20, H21, H22, H23 and H24": "1 C at 1.08 to 1.09 Å", "I1, I2, I3 and I4": "1 C at 2.09 Å", "Cl1, Cl2, Cl3 and Cl4": "1 C at 1.74 Å"}, "lowest_mixture_of_other_formulas": [{"formula": "C", "share_of_atoms": 0.422}, {"formula": "CH4", "space_group": "I-43m", "share_of_atoms": 0.391, "formation_energy_eV_per_atom": -0.258, "structure_is_from": "the Materials Project"}, {"formula": "HCl", "space_group": "Cmc2_1", "share_of_atoms": 0.125, "formation_energy_eV_per_atom": -0.632, "structure_is_from": "the Materials Project"}, {"formula": "I2", "share_of_atoms": 0.062}], "energy_above_that_mixture_meV_per_atom": 210}, "measured": ["Measured at an unlisted temperature: a = 7.352 Å, b = 7.365 Å, c = 16.241 Å, α = 91.31°, β = 91.52° and γ = 99.58° (Organic letters, 2009; COD 1504038). The relaxed volume is 7.5% smaller. In the measured cell, the relaxed fractional coordinates put every atom but H within 0.28 Å of its measured place, and every H within 0.44 Å. A measured place of H is often rough, above all where it was found with X-rays, which hardly see H and put it too near the atom that it is bonded to. One C atom's 2 nearest C in the measured crystal lie at a mean of 1.35 Å, and in the relaxed one the same atoms lie at a mean of 1.39 Å. Either the calculation or the measurement may be at fault, since published coordinates are often much less sure than the cell."], "notes_on_the_results": {"notes": ["DFT reaches this structure both by itself and after a learned potential has taken the relaxation's first steps. No distortion of lower symmetry was looked for, except any that an order of spins or orbitals brings, so the crystal may be unstable against one.", "Its volume ends 8% smaller than in the measured structure from which it began. The calculation leaves out thermal and zero-point expansion.", "The strongest bonds, judged by their lengths, form separate C₈H₆ICl groups, and the shortest contact between those is H–H at 2.33 Å. Between atoms other than H it is C–Cl at 3.32 Å.", "The formation energy is relative to graphite, H₂ molecules, solid I₂ and Cl₂ molecules.", "No moments survive from a start with parallel spins.", "The band gap is indirect, from the zone-boundary point k = (0.5, −0.5, 0) to a point near k = (−0.41, 0.39, 0.39). At their nearest, the two edges' k-points lie 0.19 Å⁻¹ apart. The least direct gap lies at a point near k = (−0.46, 0.44, 0.11). Here k is in the reciprocal axes of the conventional cell."]}, "run_times": {"relaxation_and_ground_state": ["The learned potential PET-MAD, first guess at the structure, which DFT may not use (64 atoms): 65 s on 4 vCPUs (AMD EPYC).", "r²SCAN+rVV10 single point, 3 runs (64 atoms): from 16 s (9 k-points) to 59 s (12 k-points, spin-polarised) on 16 vCPUs (Intel Xeon), summing to 2.1 min.", "r²SCAN+rVV10 relaxation, 5 runs (64 atoms): from 47 s (9 k-points, 9 steps) to 1.9 min (12 k-points, 12 steps) on 16 vCPUs (Intel Xeon), summing to 6.5 min.", "r²SCAN+rVV10 single point with band energies, 3 runs (64 atoms, 16 k-points): from 36 s (bands at 60 k-points) to 65 s (bands at 30 k-points) on 16 vCPUs, summing to 2.7 min.", "r²SCAN+rVV10+SOC single point with band energies (64 atoms, 9 k-points, bands at 16 k-points): 87 s on 16 vCPUs (Intel Xeon).", "Together these used 3.5 vCPU-hours."]}}